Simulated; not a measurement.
{"series": "added H (8/9 for each (1×1) cell), on H-ended (111) faces of the class: group IV", "what_changes": "the material, and with it the slab's cell and thickness", "about": "These values are gathered from the members' own records, and the series may have further members that aren't given here. A pair of members is compared in the methods that have both. The methods disagree on it if two put it in opposite orders, each by more than any stated margin, and it's otherwise too close to tell if one is within that margin. Signs are counted likewise. A percentage is null where the mean size is within the margin. Agreement between methods doesn't show that they're right.", "quantities": [{"quantity": "the mean energy of 1/2 H₂(g) → H(surface), in eV", "methods_and_checks": ["r²SCAN+rVV10, on the lowest structures that a search on learned potentials and DFT's relaxations found. A mean or a change counts from the starting surface. RPBE, rev-vdW-DF2 and HSE06 are single points on the r²SCAN+rVV10 structures and lattice, and of those only rev-vdW-DF2 has dispersion. The cell keeps the untreated lattice, so a modified layer can be strained. Energies have no zero-point, thermal or spin–orbit terms, and none is a barrier. Against measurements, r²SCAN+rVV10 overbound atoms on metals by a mean 12% of their bonds (28% for halogens), where RPBE erred by 5%, and its shifts of levels were off by 38%. Both missed our marks. No binding energy was checked on a semiconductor."], "members": [{"member": "Ge(111), with one H on each top Ge atom, at 6.4 per nm²", "note": "Back bonds broken in the cell: 5. Added atoms that lie beneath a neighbour: 0. Atoms other than H, N, O, S and halogens that lie over 1.2 Å from the starting places that they best match: 2 Ge (up to 5.3 Å; 2 lifted by over 1.5 Å, and at most 3.4). New bonds among the surface's own atoms: 1 Ge–Ge.", "r²SCAN+rVV10": 0.21, "RPBE": 0.25, "rev-vdW-DF2": 0.24, "HSE06": 0.2}, {"member": "Si(111), with one H on each top Si atom, at 6.9 per nm²", "note": "Back bonds broken in the cell: 5. Added atoms that lie beneath a neighbour: 0. Atoms other than H, N, O, S and halogens that lie over 1.2 Å from the starting places that they best match: 2 Si (up to 5.2 Å; 2 lifted by over 1.5 Å, and at most 3.3). New bonds among the surface's own atoms: 1 Si–Si.", "r²SCAN+rVV10": 0.1, "RPBE": 0.15, "rev-vdW-DF2": 0.11, "HSE06": 0.1}], "agreement": {"margin": 0.03, "all methods": {"on_each_member's_sign": {"agree": 2, "disagree": 0}, "on_each_pair's_order": {"agree": 1, "disagree": 0}}, "RPBE against r²SCAN+rVV10": {"on_each_member's_sign": {"agree": 2, "disagree": 0}, "on_each_pair's_order": {"agree": 1, "disagree": 0}, "mean_difference": 0.045, "mean_absolute_difference_as_percent_of_the_mean_size": 29.0, "mean_absolute_difference_in_changes_between_members_as_percent_of_their_mean_size": 9.1}, "rev-vdW-DF2 against r²SCAN+rVV10": {"on_each_member's_sign": {"agree": 2, "disagree": 0}, "on_each_pair's_order": {"agree": 1, "disagree": 0}, "mean_difference": 0.02, "mean_absolute_difference_as_percent_of_the_mean_size": 12.9, "mean_absolute_difference_in_changes_between_members_as_percent_of_their_mean_size": 18.2}, "HSE06 against r²SCAN+rVV10": {"on_each_member's_sign": {"agree": 2, "disagree": 0}, "on_each_pair's_order": {"agree": 1, "disagree": 0}, "mean_difference": -0.005, "mean_absolute_difference_as_percent_of_the_mean_size": 3.2, "mean_absolute_difference_in_changes_between_members_as_percent_of_their_mean_size": 9.1}}}, {"quantity": "the rise of the vacuum level over the slab's inside, in eV", "methods_and_checks": ["r²SCAN+rVV10, on the lowest structures that a search on learned potentials and DFT's relaxations found. A mean or a change counts from the starting surface. RPBE, rev-vdW-DF2 and HSE06 are single points on the r²SCAN+rVV10 structures and lattice, and of those only rev-vdW-DF2 has dispersion. The cell keeps the untreated lattice, so a modified layer can be strained. Energies have no zero-point, thermal or spin–orbit terms, and none is a barrier. Against measurements, r²SCAN+rVV10 overbound atoms on metals by a mean 12% of their bonds (28% for halogens), where RPBE erred by 5%, and its shifts of levels were off by 38%. Both missed our marks. No binding energy was checked on a semiconductor. A rebuilt layer's shift of levels depends on the structure that its search ended in, which all the methods share. In 76 such layers a second search moved it by a mean 22% (0.24 eV) in r²SCAN+rVV10, and by up to 2 eV, with a change of sign. It moved 78 plain overlayers' shifts by a mean 4%, and seven of those by 0.05 to 0.5 eV."], "members": [{"member": "Ge(111), with one H on each top Ge atom, at 6.4 per nm²", "r²SCAN+rVV10": 0.0, "RPBE": 0.01, "rev-vdW-DF2": -0.01, "HSE06": 0.02}, {"member": "Si(111), with one H on each top Si atom, at 6.9 per nm²", "r²SCAN+rVV10": 0.03, "RPBE": 0.05, "rev-vdW-DF2": 0.03, "HSE06": 0.06}], "agreement": {"margin": 0.03, "all methods": {"on_each_member's_sign": {"agree": 0, "disagree": 0, "too_close_to_tell": 2}, "on_each_pair's_order": {"agree": 0, "disagree": 0, "too_close_to_tell": 1}}, "RPBE against r²SCAN+rVV10": {"on_each_member's_sign": {"agree": 0, "disagree": 0, "too_close_to_tell": 2}, "on_each_pair's_order": {"agree": 0, "disagree": 0, "too_close_to_tell": 1}, "mean_difference": 0.015, "mean_absolute_difference_as_percent_of_the_mean_size": null, "mean_absolute_difference_in_changes_between_members_as_percent_of_their_mean_size": null}, "rev-vdW-DF2 against r²SCAN+rVV10": {"on_each_member's_sign": {"agree": 0, "disagree": 0, "too_close_to_tell": 2}, "on_each_pair's_order": {"agree": 0, "disagree": 0, "too_close_to_tell": 1}, "mean_difference": -0.005, "mean_absolute_difference_as_percent_of_the_mean_size": null, "mean_absolute_difference_in_changes_between_members_as_percent_of_their_mean_size": null}, "HSE06 against r²SCAN+rVV10": {"on_each_member's_sign": {"agree": 0, "disagree": 0, "too_close_to_tell": 2}, "on_each_pair's_order": {"agree": 0, "disagree": 0, "too_close_to_tell": 1}, "mean_difference": 0.025, "mean_absolute_difference_as_percent_of_the_mean_size": null, "mean_absolute_difference_in_changes_between_members_as_percent_of_their_mean_size": null}}}]}